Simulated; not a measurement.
{"formula": "Rb2NiAuO4", "space_group": "Cm", "property": "relaxed structure and formation energy", "method": {"name": "r²SCAN+U (U = 2.4 eV on Ni)", "program": "our DFT code", "known_error": "On oxides and halides with a U in our tests, it missed measured formation enthalpies by 0.03 eV per atom and volumes by 1% on average. Its competing phases and elements may have used any of our builds. Put on one zero, their energies agreed within 0.13 meV per atom in nine of ten, but about one magnetic run in fifty ended in another state."}, "notes": ["A learned potential took the relaxation's first steps, and DFT finished it. No distortion of lower symmetry was looked for, except any that an order of spins or orbitals brings, so the crystal may be unstable against one.", "The values with spin–orbit coupling rest on a further run, with no atom moved and the spins started along c. All the others leave it out. In our tests on six compounds, our DFT code and VASP differed by 0.01 eV per atom on average in the coupling's effect on the formation energy.", "The hull is built from a list of measured and predicted phases of these elements, in the same method. Most of those were relaxed by a learned potential and then loosely by DFT, which in a few left the potential's cell as it was.", "The energies of the metals with a U, and of O₂, F₂ and Cl₂, each have a shift that is fitted to measured formation enthalpies.", "A label such as Rb1 counts that element's sites, in the structure's order.", "The crystal's structure is within 0.1 Å of space group Amm2.", "The formation energy is relative to bcc Rb, Ni's fitted energy, fcc Au and O₂'s fitted energy.", "Our list of phases has no other structure of this formula, so none was compared.", "Its gap is called direct or indirect in the zone of the magnetic cell, which is twice as large as the crystal's primitive cell and folds its bands.", "In our tests on oxides, the gap in r²SCAN with a U missed measured ones by 0.5 eV on average, and was about as often too wide as too narrow.", "r²SCAN+U can choose the wrong magnetic order, or give one to a crystal that really has none.", "With a U, an order of the d orbitals can distort a crystal far more than it really does."], "caution": "Some of these results are doubtful; see the notes after them.", "values": {"formation_energy_eV_per_atom": -1.09, "energy_above_hull_meV_per_atom": 7, "band_gap_eV": 1.36, "gap_is_direct": false, "least_direct_gap_eV": 1.38, "density_g_per_cm3": 4.93, "volume_Å3_per_atom": 20.65, "magnetic_order": "antiferromagnetic", "kind_of_order_is_decided_in_this_method": true, "net_moment_μB_per_formula_unit": 0.0, "formation_energy_with_spin_orbit_eV_per_atom": -1.103, "band_gap_with_spin_orbit_eV": 1.33, "dimensions_of_bonding": 3, "is_polar": true, "nearest_neighbours_Å": {"Ni–O": 1.79, "Au–O": 1.99, "Rb–O": 2.78}, "neighbours": {"Rb1": "6 O at 2.84 to 3.08 Å", "Rb2": "6 O at 2.78 to 2.94 Å", "Ni": "4 O (2 at 1.79 and 2 at 1.86 Å) [NiO₄ square, angles 87 to 95°]", "Au": "4 O (1 at 1.99 and 3 at 2.00 Å) [AuO₄ square, angles 78 to 104°]", "O1, O2, O3 and O4": "1 Ni at 1.79 to 1.86 Å, 1 Au at 1.99 to 2.00 Å (Ni–O–Au 96 to 99°) and 3 Rb at 2.78 to 3.08 Å"}, "shortest_distances_of_other_pairs_Å": {"Ni–Au": 2.87, "Rb–Ni": 3.36, "Rb–Au": 3.4, "Rb–Rb": 3.94}, "lowest_mixture_of_other_formulas": [{"formula": "RbAuO2", "space_group": "Cmcm", "share_of_atoms": 0.333, "formation_energy_eV_per_atom": -0.964, "structure_is_from": "the Materials Project"}, {"formula": "Rb3AuO3", "space_group": "C2/m", "share_of_atoms": 0.292, "formation_energy_eV_per_atom": -1.166, "structure_is_from": "our own calculations"}, {"formula": "NiO", "space_group": "Fm-3m", "share_of_atoms": 0.25, "formation_energy_eV_per_atom": -1.234, "structure_is_from": "the Materials Project"}, {"formula": "RbO2", "space_group": "I4/mmm", "share_of_atoms": 0.125, "formation_energy_eV_per_atom": -1.022, "structure_is_from": "the Materials Project"}], "energy_above_that_mixture_meV_per_atom": 7}, "structure": {"cell": {"a": 12.098, "b": 4.752, "c": 5.748, "beta": 90.17}, "sites": [["Rb", "2a", 0, 0, 0], ["Rb", "2a", 0.3933, 0, 0.5002], ["Ni", "2a", 0.6966, 0, 0.5052], ["Au", "2a", 0.7009, 0, 0.0054], ["O", "2a", 0.592, 0, 0.7428], ["O", "2a", 0.5967, 0, 0.2737], ["O", "2a", 0.8003, 0, 0.7287], ["O", "2a", 0.8053, 0, 0.2762]], "relaxed_in": "r²SCAN+U (U = 2.4 eV on Ni)", "before_relaxation": {"source": "a calculated one from the Open Quantum Materials Database", "space_group": "Amm2", "cell": {"a": 5.754, "b": 4.586, "c": 12.075}, "sites": [["Rb", "2a", 0, 0, 0], ["Rb", "2b", 0.5, 0, 0.3959], ["Ni", "2a", 0, 0, 0.6987], ["Au", "2b", 0.5, 0, 0.6935], ["O", "4c", 0.2219, 0, 0.5907], ["O", "4c", 0.2314, 0, 0.8021]]}}, "notes_on_the_results": {"notes": ["The crystal's relaxation began in space group Amm2 with 8 atoms in the primitive cell, and didn't keep that symmetry.", "Through its 4 O, Ni shares edges with 2 Au. Through its 4 O, Au shares edges with 2 Ni. That count leaves out Rb.", "Occupations of the d shells' natural orbitals, out of 1 for each spin, with U = 2.4 eV on Ni: Ni, majority 1.00 × 3, 0.96, 0.57 and minority 1.00 × 2, 0.96, 0.43, 0.27.", "The electrons with a U may settle in several states, and this is the lowest that a search found in this cell. The orbitals with a U have less symmetry than the starting structure, and the atoms were free to follow."]}, "run_times": {"relaxation_and_ground_state": ["The learned potential PET-OMat, first guess at the structure, which DFT may not use (8 atoms): 6 s on 4 vCPUs (AMD EPYC).", "Our DFT code, r²SCAN+U single point, 20 runs: from 9 s (8 atoms, 60 k-points, light settings) to 58 s (16 atoms, 40 k-points, spin-polarised, light settings) on 4 vCPUs, summing to 9.0 min.", "Our DFT code, r²SCAN+U single point, 5 runs (16 atoms, spin-polarised, light settings): from 22 s (32 k-points) to 44 s (80 k-points) on 16 vCPUs (Intel Xeon), summing to 2.8 min.", "Our DFT code, r²SCAN+U search for the lowest filling of the orbitals, 4 runs (spin-polarised, light settings): from 29 s (8 atoms, 18 k-points) to 89 s (8 atoms, 3×3×3 k-mesh) on 4 vCPUs, summing to 3.2 min.", "Our DFT code, r²SCAN+U relaxation (8 atoms, 48 k-points, spin-polarised, 6 steps): 37 s on 4 vCPUs (Intel Xeon).", "Our DFT code, r²SCAN+U relaxation, 5 runs (spin-polarised): from 15 s (8 atoms, 60 k-points, 2 steps) to 99 s (16 atoms, 144 k-points, 3 steps) on 16 vCPUs (Intel Xeon), summing to 3.6 min.", "Our DFT code, r²SCAN+U single point with band energies, 3 runs (16 atoms, spin-polarised): from 30 s (3×3×3 k-mesh, bands at 14 k-points) to 3.1 min (144 k-points, bands at 139 k-points) on 16 vCPUs (Intel Xeon), summing to 5.0 min.", "Our DFT code, r²SCAN+U+SOC single point with band energies (16 atoms, 3×3×3 k-mesh, bands at 14 k-points): 40 s on 16 vCPUs (Intel Xeon).", "Together these used 4.1 vCPU-hours."]}}